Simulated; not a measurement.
{"formula": "CsAcF4", "space_group": "P4/mmm", "property": "electric field gradients and quadrupole couplings", "method": {"name": "r²SCAN", "program": "dft", "known_error": "In our tests on 74 crystals, 83 quadrupole couplings of various elements lay typically 10% from the measured ones, and within 25% four times in five, though small ones can be far off."}, "notes": ["The gradients are for atoms at rest. Vzz is the tensor's principal value of largest size. A coupling is the size of eQVzz/h, for the isotope's tabulated quadrupole moment Q (Stone, IAEA, INDC(NDS)-0833, 2021).", "We haven't compared a gradient at Ac with measurement, so the known error doesn't cover it.", "The values leave out spin–orbit coupling.", "The remaining notes are on the crystal's structure and ground state.", "The gap of a halide in r²SCAN is typically 25 to 35% too narrow, by our tests."], "caution": "Some of these results are doubtful; see the notes after them.", "values": {"sites": {"Cs": {"Vzz_1e21_V_per_m2": -16.3, "asymmetry": 0.0, "Vzz_axis": "along c", "isotope": "133Cs", "quadrupole_coupling_size_MHz": 1.35, "highest_NQR_line_MHz": 0.289}, "Ac": {"Vzz_1e21_V_per_m2": 17.3, "asymmetry": 0.0}, "F": {"Vzz_1e21_V_per_m2": 1.81, "asymmetry": 0.88}}}, "structure": {"cell": {"a": 4.254, "c": 6.999}, "sites": [["Cs", "1a", 0, 0, 0], ["Ac", "1d", 0.5, 0.5, 0.5], ["F", "4i", 0, 0.5, 0.3042]], "relaxed_in": "r²SCAN", "starting_structure": "a calculated one from the Open Quantum Materials Database"}, "ground_state": {"method": "r²SCAN", "program": "dft", "energy_above_hull_meV_per_atom": 25, "magnetic_order": "none"}, "notes_on_the_results": {"notes": ["Where the asymmetry is near 1, Vzz's sign and axis say little.", "The remaining notes are on the crystal's structure and ground state.", "The crystal lies 25 meV per atom above another structure of this formula, one built by analogy with a form of KLaF₄, in space group Pnma."]}, "run_times": {"this_property": ["r²SCAN single point with electric field gradients (6 atoms, 294 k-points): 13 s on 4 vCPUs (Intel Xeon)."]}}